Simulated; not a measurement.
{"series": "Loss of NMe2 from Ga(NMe2)ₙCl₃₋ₙ as a radical, in the gas", "what_changes": "the number of NMe2 ligands, n", "about": "These values are gathered from the members' own records, and the series may have further members that aren't given here. A pair of members is compared in the methods that have both. The methods disagree on it if two put it in opposite orders, each by more than any stated margin, and it's otherwise too close to tell if one is within that margin. Signs are counted likewise. A percentage is null where the mean size is within the margin. Agreement between methods doesn't show that they're right.", "quantities": [{"quantity": "the reaction's enthalpy at 298 K, in kJ/mol", "methods_and_checks": ["Single points, in Gaussian bases, on PBE0-D3(BJ) structures, with shared vibrational and spin–orbit terms. CCSD(T) is in a triple-zeta basis, with MP2's correction to quadruple zeta. A member may never have been made. The check that follows covers only the members that are marked as within it. On 36 measured main-group bond enthalpies (nearly all to H, halogens or alkyls, and none of them to Ga or In), ωB97M-V is off by a mean of 10 kJ/mol (3.1%), and passes the marks that were set beforehand."], "members": [{"member": "GaCl2(NMe2)", "ωB97M-V": 306.5, "PBE0-D3(BJ)": 294.1, "r²SCAN-D4": 283.3, "ωB97M(2)": 320.4, "CCSD(T)": 324.1}, {"member": "GaCl(NMe2)2", "ωB97M-V": 303.7, "PBE0-D3(BJ)": 289.5, "r²SCAN-D4": 275.4, "ωB97M(2)": 312.7, "CCSD(T)": 316.1}, {"member": "Ga(NMe2)3", "ωB97M-V": 309.8, "PBE0-D3(BJ)": 293.3, "r²SCAN-D4": 276.2, "ωB97M(2)": 317.2, "CCSD(T)": 320.3}], "agreement": {"margin": 4.0, "all methods": {"on_each_member's_sign": {"agree": 3, "disagree": 0}, "on_each_pair's_order": {"agree": 0, "disagree": 0, "too_close_to_tell": 3}}, "PBE0-D3(BJ) against ωB97M-V": {"on_each_member's_sign": {"agree": 3, "disagree": 0}, "on_each_pair's_order": {"agree": 0, "disagree": 0, "too_close_to_tell": 3}, "mean_difference": -14.4, "mean_absolute_difference_as_percent_of_the_mean_size": 4.7, "mean_absolute_difference_in_changes_between_members_as_percent_of_their_mean_size": 67.2}, "r²SCAN-D4 against ωB97M-V": {"on_each_member's_sign": {"agree": 3, "disagree": 0}, "on_each_pair's_order": {"agree": 0, "disagree": 0, "too_close_to_tell": 3}, "mean_difference": -28.4, "mean_absolute_difference_as_percent_of_the_mean_size": 9.3, "mean_absolute_difference_in_changes_between_members_as_percent_of_their_mean_size": 170.5}, "ωB97M(2) against ωB97M-V": {"on_each_member's_sign": {"agree": 3, "disagree": 0}, "on_each_pair's_order": {"agree": 1, "disagree": 0, "too_close_to_tell": 2}, "mean_difference": 10.1, "mean_absolute_difference_as_percent_of_the_mean_size": 3.3, "mean_absolute_difference_in_changes_between_members_as_percent_of_their_mean_size": 106.6}, "CCSD(T) against ωB97M-V": {"on_each_member's_sign": {"agree": 3, "disagree": 0}, "on_each_pair's_order": {"agree": 1, "disagree": 0, "too_close_to_tell": 2}, "mean_difference": 13.5, "mean_absolute_difference_as_percent_of_the_mean_size": 4.4, "mean_absolute_difference_in_changes_between_members_as_percent_of_their_mean_size": 116.4}}}, {"quantity": "the length of the bond that breaks, in Å", "methods_and_checks": ["Relaxed in PBE0-D3(BJ), in the DFT code. On 33 measured gas-phase bond lengths, PBE0-D3(BJ) is off by a mean of 0.009 Å (0.5%), and passes the marks that were set beforehand."], "members": [{"member": "GaCl2(NMe2)", "PBE0-D3(BJ)": 1.785}, {"member": "GaCl(NMe2)2", "PBE0-D3(BJ)": 1.8}, {"member": "Ga(NMe2)3", "PBE0-D3(BJ)": 1.816}]}]}